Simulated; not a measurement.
{"material": "P4₂/mnm IrO₂(101) on Pnma NiGe(011)", "family": "joints between two conductors", "design": {"substrate": "NiGe", "film": "IrO2", "fit": 1}, "method": "One abrupt interface between two stoichiometric slabs in vacuum, at 0 K, with the film strained to the substrate. Indices are on the axes of each space group's standard setting. Each crystal was relaxed beforehand in r²SCAN+rVV10 in VASP. The learned potential PET-MAD ranked its faces and endings, and with D3 chose the arrangement, and but for magnetic metals and some other magnets set the film's thinning and inner displacements and each slab's far face, which DFT holds as they are. r²SCAN+rVV10 in our DFT code (PAW, 480 eV, dipole correction) relaxed up to 6 Å on each side of the interface, and the same atoms of each slab alone, for up to three pairs of endings. The values are those of the pair with the highest work of separation less the cost of its two cuts, which is the potential's less what the bare slabs gain in DFT.", "check_against_measurements": {"summary": "The works were compared with published values for 30 pairs. The 6 pairs of solid elements, whose values rest on estimated surface energies, were 0.27 J/m² off (root mean square), but the 24 of a metal on a carbide, nitride or boride, mostly measured as liquid drops and then raised by 28% (the median by which the solid metals' calculated surface energies exceed their liquids' measured surface tensions), were 1.3 J/m² too high on average, and their differences hardly beat predicting none (1.15 against 1.26 J/m²). The work functions of 41 faces, nearly all of elements, were 0.31 eV off, and 0.11 eV too low on average. Works between other compounds, and the distance, are unchecked. About a fifth of the library was added after this comparison: most of its magnets, ordered alloys and semimetals, every crystal of over 24 atoms, and those with Pr, Nd or a noble gas.", "properties": {"work of separation": {"bar": "missed, with an error in a change of 1.18 J/m², against a bar of 0.45 and 1.44 for predicting no change", "least_change_taken_as_resolved": "1.45 J/m²"}, "contact potential": {"bar": "missed, with an error in a change of 0.41 eV, against a bar of 0.30 and 0.82 for predicting no change", "least_change_taken_as_resolved": "0.45 eV"}}}, "warnings": ["Nothing tests how far the two crystals would react in time, or whether this interface could be grown. Other faces, endings or oxygen contents can give very different values."], "substrate": {"formula": "NiGe", "space_group": "Pnma", "lattice_lengths_A": [5.315, 3.426, 5.777], "face": "(011)", "cells_in_the_ending": 1, "outer_planes_before_relaxing": "Ge₂, Ni₂ at 0.8 Å, Ni₂ at 1.2 Å, Ge₂ at 2.0 Å", "on_the_relaxed_bare_face": "each element's outermost atom lies at a depth of 0.0 Å for Ge and 0.9 Å for Ni", "bare_work_function_eV": 4.79}, "film": {"formula": "IrO2", "space_group": "P4_2/mnm", "lattice_lengths_A": [4.47, 4.47, 3.159], "face": "(101)", "cells_in_the_ending": 1, "outer_planes_before_relaxing": "O₂, Ir₂ at 0.8 Å, O₂ at 1.6 Å, O₂ at 2.6 Å", "on_the_relaxed_bare_face": "each element's outermost atom lies at a depth of 0.0 Å for O and 0.8 Å for Ir", "note": "The lattice lengths are the unstrained crystal's, and the bare levels the strained film's.", "bare_work_function_eV": 5.38}, "fit": "3 cells of IrO₂(101) on 2 of NiGe(011), with [10-1] along [100], in 71.4 Å² and 154 atoms; the film is strained by +0.2% and −2.9% in the plane and +1.1% along its normal", "values": {"work_of_separation_J_per_m2": 1.82, "shortest_distance_across_A": 1.8, "contact_potential_eV": 0.58}, "standard_errors": {}, "definitions": {"work_of_separation_J_per_m2": "The energy to part the interface into two relaxed slabs, with the film still strained.", "shortest_distance_across_A": "The shortest distance between an atom of the substrate and one of the film.", "contact_potential_eV": "The film's work function less the substrate's, on the bare faces that join."}, "search": ["the learned potential PET-MAD, with D3's dispersion, relaxed 32 placings, and has a work of separation of 1.94 J/m² for this one", "NiGe ends, before relaxing and in one cell of its face, in Ge₂, Ni₂ at 0.8 Å, Ni₂ at 1.2 Å, Ge₂ at 2.0 Å", "IrO₂ ends, before relaxing and in one cell of its face, in O₂, Ir₂ at 0.8 Å, O₂ at 1.6 Å, O₂ at 2.6 Å"], "other_endings": [], "bonding": "shortest distance across 1.80 Å (O–Ge, the film's atom first); contacts within 1.17 times their covalent radii and 0.7 Å of both atoms' shortest: O–Ge 4.2 per nm² at 1.80–1.90 Å, O–Ni 5.6 per nm² at 1.95–2.13 Å, Ir–Ge 4.2 per nm² at 2.36–2.42 Å, Ir–Ni 1.4 per nm² at 2.79 Å", "structure": {"cell_A": [[5.315, 0.0, 0.0], [0.0, 13.433, 0.0], [0.0, 0.0, 38.4]], "symbols": "Ge Ge Ni Ni Ni Ni Ge Ge Ge Ge Ni Ni Ni Ni Ge Ge Ge Ge Ni Ni Ni Ni Ge Ge Ge Ge Ni Ni Ni Ni Ge Ge Ge Ge Ni Ni Ni Ni Ge Ge Ge Ge Ni Ni Ni Ni Ge Ge Ge Ge Ni Ni Ni Ni Ge Ge Ge Ge Ni Ni Ni Ni Ge Ge O O Ir Ir O O O O Ir Ir O O O O Ir Ir O O O O Ir Ir O O O O Ir Ir O O O O Ir Ir O O O O Ir Ir O O O O Ir Ir O O O O Ir Ir O O O O Ir Ir O O O O Ir Ir O O O O Ir Ir O O O O Ir Ir O O O O Ir Ir O O O O Ir Ir O O", "substrate_atoms": 64, "positions_from_the_learned_potential_A": [[1.71, 6.66, 7.2], [0.95, 3.31, 7.2], [2.63, 1.95, 8.05], [0.03, 5.31, 8.05], [2.58, 4.66, 8.27], [0.08, 1.3, 8.27], [3.67, 6.65, 8.97], [4.31, 3.29, 8.98], [1.61, 1.51, 10.08], [1.05, 4.87, 10.08], [2.72, 3.47, 10.84], [5.26, 0.11, 10.85], [2.64, 6.29, 11.17], [0.02, 2.93, 11.17], [3.68, 1.53, 12.0], [4.29, 4.89, 12.0], [1.63, 3.16, 12.94], [1.01, 6.6, 12.94], [2.68, 5.19, 13.76], [5.29, 1.77, 13.82], [2.63, 1.19, 14.16], [0.04, 4.58, 14.01], [3.63, 3.2, 14.74], [4.39, 6.56, 14.86], [1.58, 4.8, 15.8], [0.97, 1.39, 15.95], [2.75, 0.24, 17.01], [5.22, 3.41, 16.41], [2.61, 2.77, 16.8], [0.05, 6.03, 17.07], [3.45, 4.82, 17.47], [4.39, 2.27, 18.19], [1.71, 13.38, 7.2], [0.95, 10.02, 7.2], [2.63, 8.67, 8.05], [0.03, 12.03, 8.05], [2.58, 11.38, 8.27], [0.08, 8.02, 8.27], [3.67, 13.37, 8.97], [4.31, 10.01, 8.98], [1.61, 8.23, 10.08], [1.05, 11.59, 10.08], [2.72, 10.19, 10.84], [5.26, 6.83, 10.85], [2.64, 13.01, 11.17], [0.02, 9.65, 11.17], [3.68, 8.24, 12.0], [4.29, 11.6, 12.0], [1.64, 9.93, 12.98], [1.0, 13.25, 13.0], [2.69, 11.9, 13.84], [5.31, 8.56, 13.89], [2.64, 7.93, 14.07], [0.04, 11.33, 14.11], [3.59, 9.95, 14.92], [4.24, 13.22, 15.15], [1.71, 11.67, 16.1], [1.13, 8.2, 16.01], [2.75, 6.76, 16.5], [0.01, 10.11, 16.41], [2.75, 9.72, 17.15], [0.09, 13.01, 17.19], [4.33, 11.19, 18.15], [4.36, 8.01, 17.64], [2.59, 7.69, 31.2], [5.24, 7.1, 31.2], [3.7, 6.38, 30.38], [1.05, 8.4, 30.38], [4.73, 9.36, 29.6], [2.08, 9.9, 29.6], [0.81, 7.71, 28.56], [3.46, 7.07, 28.56], [1.84, 6.25, 27.8], [4.5, 8.53, 27.8], [2.9, 9.34, 26.97], [0.24, 9.92, 26.98], [4.28, 7.65, 26.0], [1.62, 7.13, 26.0], [0.04, 6.27, 25.18], [2.7, 8.51, 25.18], [1.1, 9.35, 24.37], [3.75, 9.92, 24.39], [2.5, 7.67, 23.36], [5.16, 7.11, 23.39], [3.58, 6.27, 22.56], [0.89, 8.51, 22.57], [4.58, 9.32, 21.87], [1.94, 9.93, 21.82], [0.67, 7.68, 20.74], [3.35, 7.07, 20.74], [1.72, 6.24, 19.96], [4.35, 8.5, 19.95], [2.7, 9.31, 19.13], [0.04, 10.04, 19.24], [2.59, 12.16, 31.2], [5.24, 11.58, 31.2], [3.7, 10.86, 30.38], [1.05, 12.88, 30.38], [4.73, 0.4, 29.6], [2.08, 0.95, 29.6], [0.81, 12.18, 28.56], [3.46, 11.55, 28.56], [1.84, 10.73, 27.8], [4.5, 13.0, 27.8], [2.9, 0.39, 26.97], [0.24, 0.96, 26.98], [4.28, 12.13, 26.0], [1.62, 11.6, 26.0], [0.04, 10.75, 25.18], [2.7, 12.99, 25.18], [1.11, 0.4, 24.36], [3.77, 0.95, 24.36], [2.49, 12.17, 23.37], [5.15, 11.61, 23.38], [3.56, 10.76, 22.6], [0.89, 13.01, 22.54], [4.63, 0.41, 21.74], [1.97, 0.95, 21.75], [0.68, 12.18, 20.76], [3.34, 11.56, 20.78], [1.72, 10.73, 20.02], [4.4, 12.9, 19.84], [2.77, 0.21, 18.96], [0.15, 0.92, 18.92], [2.59, 3.21, 31.2], [5.24, 2.62, 31.2], [3.7, 1.9, 30.38], [1.05, 3.92, 30.38], [4.73, 4.88, 29.6], [2.08, 5.42, 29.6], [0.81, 3.23, 28.56], [3.46, 2.59, 28.56], [1.84, 1.78, 27.8], [4.5, 4.05, 27.8], [2.9, 4.87, 26.97], [0.24, 5.44, 26.98], [4.28, 3.17, 26.0], [1.62, 2.65, 26.0], [0.04, 1.8, 25.18], [2.7, 4.03, 25.18], [1.11, 4.87, 24.35], [3.76, 5.43, 24.36], [2.5, 3.18, 23.38], [5.16, 2.63, 23.37], [3.57, 1.78, 22.56], [0.92, 4.02, 22.55], [4.68, 4.9, 21.78], [2.0, 5.42, 21.76], [0.78, 3.16, 20.71], [3.39, 2.58, 20.75], [1.84, 1.73, 19.82], [4.51, 3.95, 19.92], [2.83, 4.78, 19.17], [0.22, 5.41, 19.05]], "relaxed_positions_A": [[1.71, 6.66, 7.2], [0.95, 3.31, 7.2], [2.63, 1.95, 8.05], [0.03, 5.31, 8.05], [2.58, 4.66, 8.27], [0.08, 1.3, 8.27], [3.67, 6.65, 8.97], [4.31, 3.29, 8.98], [1.61, 1.51, 10.08], [1.05, 4.87, 10.08], [2.72, 3.47, 10.84], [5.26, 0.11, 10.85], [2.64, 6.29, 11.17], [0.02, 2.93, 11.17], [3.68, 1.53, 12.0], [4.29, 4.89, 12.0], [1.64, 3.16, 12.95], [1.01, 6.59, 12.96], [2.69, 5.17, 13.78], [5.29, 1.76, 13.8], [2.62, 1.17, 14.13], [0.04, 4.57, 14.03], [3.64, 3.16, 14.78], [4.39, 6.55, 14.91], [1.59, 4.81, 15.84], [0.96, 1.4, 15.95], [2.76, 0.32, 17.07], [5.22, 3.42, 16.45], [2.57, 2.8, 16.84], [0.09, 6.04, 17.15], [3.49, 4.82, 17.51], [4.38, 2.23, 18.2], [1.71, 13.38, 7.2], [0.95, 10.02, 7.2], [2.63, 8.67, 8.05], [0.03, 12.03, 8.05], [2.58, 11.38, 8.27], [0.08, 8.02, 8.27], [3.67, 13.37, 8.97], [4.31, 10.01, 8.98], [1.61, 8.23, 10.08], [1.05, 11.59, 10.08], [2.72, 10.19, 10.84], [5.26, 6.83, 10.85], [2.64, 13.01, 11.17], [0.02, 9.65, 11.17], [3.68, 8.24, 12.0], [4.29, 11.6, 12.0], [1.63, 9.93, 13.0], [0.98, 13.22, 13.01], [2.68, 11.89, 13.87], [5.3, 8.55, 13.93], [2.65, 7.92, 14.07], [0.03, 11.33, 14.13], [3.56, 9.95, 14.94], [4.21, 13.22, 15.19], [1.71, 11.7, 16.2], [1.18, 8.2, 16.03], [2.78, 6.76, 16.57], [0.02, 10.08, 16.38], [2.78, 9.74, 17.23], [0.05, 13.1, 17.24], [4.42, 11.18, 18.15], [4.43, 8.06, 17.63], [2.57, 7.68, 31.22], [5.23, 7.09, 31.22], [3.69, 6.37, 30.4], [1.03, 8.39, 30.4], [4.72, 9.35, 29.62], [2.06, 9.89, 29.62], [0.79, 7.7, 28.58], [3.45, 7.06, 28.58], [1.82, 6.24, 27.82], [4.48, 8.52, 27.82], [2.88, 9.33, 27.0], [0.22, 9.91, 27.0], [4.26, 7.64, 26.02], [1.6, 7.12, 26.02], [0.02, 6.26, 25.2], [2.68, 8.5, 25.2], [1.08, 9.33, 24.39], [3.73, 9.92, 24.41], [2.49, 7.67, 23.39], [5.15, 7.09, 23.41], [3.58, 6.26, 22.58], [0.88, 8.5, 22.59], [4.56, 9.3, 21.9], [1.91, 9.96, 21.86], [0.69, 7.68, 20.76], [3.35, 7.05, 20.75], [1.74, 6.24, 19.97], [4.39, 8.48, 19.96], [2.73, 9.31, 19.16], [0.08, 10.03, 19.29], [2.57, 12.15, 31.22], [5.23, 11.57, 31.22], [3.69, 10.85, 30.4], [1.03, 12.87, 30.4], [4.72, 0.39, 29.62], [2.06, 0.94, 29.62], [0.79, 12.17, 28.58], [3.45, 11.54, 28.58], [1.82, 10.72, 27.82], [4.48, 12.99, 27.82], [2.88, 0.38, 27.0], [0.22, 0.95, 27.0], [4.26, 12.12, 26.02], [1.6, 11.59, 26.02], [0.02, 10.74, 25.2], [2.68, 12.98, 25.2], [1.09, 0.39, 24.38], [3.75, 0.94, 24.38], [2.48, 12.17, 23.4], [5.15, 11.59, 23.42], [3.56, 10.75, 22.63], [0.88, 13.0, 22.57], [4.61, 0.38, 21.76], [1.94, 0.97, 21.78], [0.72, 12.18, 20.79], [3.37, 11.55, 20.82], [1.76, 10.73, 20.04], [4.44, 12.89, 19.86], [2.79, 0.18, 19.02], [0.2, 0.92, 18.96], [2.57, 3.2, 31.22], [5.23, 2.61, 31.22], [3.69, 1.89, 30.4], [1.03, 3.91, 30.4], [4.72, 4.87, 29.62], [2.06, 5.41, 29.62], [0.79, 3.22, 28.58], [3.45, 2.58, 28.58], [1.82, 1.77, 27.82], [4.48, 4.04, 27.82], [2.88, 4.86, 27.0], [0.22, 5.43, 27.0], [4.26, 3.16, 26.02], [1.6, 2.64, 26.02], [0.02, 1.79, 25.2], [2.68, 4.02, 25.2], [1.09, 4.86, 24.37], [3.75, 5.43, 24.38], [2.5, 3.18, 23.4], [5.16, 2.61, 23.4], [3.56, 1.77, 22.58], [0.92, 4.01, 22.57], [4.68, 4.89, 21.79], [1.98, 5.43, 21.79], [0.83, 3.16, 20.73], [3.42, 2.56, 20.78], [1.89, 1.71, 19.84], [4.55, 3.92, 19.93], [2.87, 4.78, 19.2], [0.26, 5.38, 19.08]], "largest_force_eV_per_A": 0.046}, "run_times": ["structure search with the learned potential PET-MAD and D3 (154 atoms): 597 s on 16 vCPUs (AMD EPYC).", "r²SCAN+rVV10 relaxation of a slab in our DFT code, 3 runs (64 to 154 atoms): 92 to 882 s each on 16 vCPUs (AMD EPYC, Intel Xeon).", "r²SCAN+rVV10 single point of a slab in our DFT code (154 atoms): 386 s on 60 vCPUs (AMD EPYC).", "r²SCAN+rVV10 single point of a slab in our DFT code, 2 runs (64 to 90 atoms): 95 to 258 s each on 16 vCPUs (AMD EPYC, Intel Xeon)."]}